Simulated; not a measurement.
{"formula": "ScTiIr2", "space_group": "P4/mmm", "property": "relaxed structure and formation energy", "method": {"name": "r²SCAN", "program": "dft", "known_error": "On alloys and other crystals with few anions or none in our tests, it missed measured formation enthalpies by 0.05 eV per atom and volumes by 1.5% on average. Its competing phases and elements may have used any of our builds. Put on one zero, their energies agreed within 0.13 meV per atom in nine of ten, but about one magnetic run in fifty ended in another state."}, "notes": ["A learned potential took the relaxation's first steps, and DFT finished it. No distortion of lower symmetry was looked for, except any that an order of spins or orbitals brings, so the crystal may be unstable against one.", "The values with spin–orbit coupling rest on a further run, with no atom moved. All the others leave it out.", "The hull is built from a list of measured and predicted phases of these elements, in the same method. Most of those were relaxed by a learned potential and then loosely by DFT, which in a few left the potential's cell as it was.", "In our tests the cohesive energies of 22 transition metals missed by 0.4 eV per atom on average, and a compound carries its elements' errors in proportion.", "The states at the Fermi level are averaged over about 0.1 eV.", "The formation energy is relative to hcp Sc (ferromagnetic in r²SCAN, unlike the real metal; the moments lower that metal by about 40 meV per Sc atom), ω-Ti (lower in r²SCAN than its usual form) and fcc Ir.", "Our list of phases has no other structure of this formula, so none was compared."], "structure": {"cell": {"a": 3.029, "c": 6.888}, "sites": [["Sc", "1a", 0, 0, 0], ["Ti", "1b", 0, 0, 0.5], ["Ir", "2h", 0.5, 0.5, 0.2718]], "relaxed_in": "r²SCAN", "before_relaxation": {"source": "a calculated one from the Alexandria database", "space_group": "P4/mmm", "cell": {"a": 3.03, "c": 6.985}, "sites": [["Sc", "1a", 0, 0, 0], ["Ti", "1b", 0, 0, 0.5], ["Ir", "2h", 0.5, 0.5, 0.2709]]}}, "values": {"formation_energy_eV_per_atom": -1.026, "energy_above_hull_meV_per_atom": 13, "cohesive_energy_eV_per_atom": 6.77, "band_gap_eV": 0.0, "states_at_fermi_level_per_eV_per_atom": 0.49, "unenhanced_sommerfeld_coefficient_mJ_per_K2_per_mol_of_atoms": 1.15, "density_g_per_cm3": 12.54, "volume_Å3_per_atom": 15.8, "magnetic_order": "none", "formation_energy_with_spin_orbit_eV_per_atom": -1.016, "band_gap_with_spin_orbit_eV": 0.0, "states_at_fermi_level_with_spin_orbit_per_eV_per_atom": 0.49, "dimensions_of_bonding": 3, "is_polar": false, "nearest_neighbours_Å": {"Ti–Ir": 2.66, "Sc–Ir": 2.84}, "neighbours": {"Sc": "8 Ir at 2.84 Å, 4 Sc at 3.03 Å and 2 Ti at 3.44 Å", "Ti": "8 Ir at 2.66 Å, 4 Ti at 3.03 Å and 2 Sc at 3.44 Å", "Ir": "4 Ti at 2.66 Å, 4 Sc at 2.84 Å and 4 Ir at 3.03 Å"}, "lowest_mixture_of_other_formulas": [{"formula": "TiIr", "space_group": "Cmmm", "share_of_atoms": 0.5, "formation_energy_eV_per_atom": -0.957, "structure_is_from": "OQMD"}, {"formula": "ScIr", "space_group": "Pm-3m", "share_of_atoms": 0.5, "formation_energy_eV_per_atom": -1.122, "structure_is_from": "the Materials Project"}], "energy_above_that_mixture_meV_per_atom": 13}, "notes_on_the_results": {"notes": ["The relaxed crystal is itself among the listed phases, one from Alexandria.", "No lower state came from starting with parallel or opposed spins. The first, coarse run had moments, which died in the relaxation."]}, "run_times": {"relaxation_and_ground_state": ["The learned potential PET-MAD, first guess at the structure, which DFT may not use (4 atoms): 11 s on 4 vCPUs (AMD EPYC).", "r²SCAN single point, 10 runs: from 4 s (4 atoms, 512 k-points, light settings) to 18 s (8 atoms, 256 k-points, spin-polarised, light settings) on 4 vCPUs (AMD EPYC), summing to 95 s.", "r²SCAN relaxation, 2 runs (4 atoms, 576 k-points, spin-polarised, 4 steps): 12 to 17 s each on 4 vCPUs (AMD EPYC).", "r²SCAN relaxation (4 atoms, 3,388 k-points, 5 steps): 11 s on 16 vCPUs (AMD EPYC).", "r²SCAN single point with band energies (4 atoms, 648 k-points, bands at 306 k-points): 13 s on 4 vCPUs (AMD EPYC).", "r²SCAN single point with density of states (4 atoms, 2,250 k-points): 18 s on 4 vCPUs (AMD EPYC).", "r²SCAN+SOC single point with density of states (4 atoms, 2,250 k-points): 14 s on 16 vCPUs (AMD EPYC).", "Together these used 18 vCPU-minutes."]}}